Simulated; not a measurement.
{"property": "core-level binding energies and their shifts (XPS)", "surface": "bare cubic TaN(100), distorted", "species": "CF (carbon monofluoride), after a reaction on the surface. It is split into C (bonded to the surface's N and Ta) and F (bonded to the surface's Ta). Within the adsorbate 1 C–F bond opened. Within the slab 3 Ta–N bonds opened.", "structure_from": "r²SCAN+rVV10 in our DFT code relaxed it, after a search with a learned potential. That search was for the whole adsorbate and met this product on the way, so other products may lie lower, and the barrier to it wasn't calculated. In that functional it lies at -7.44 eV from the clean slab and the free adsorbate.", "series": ["Core levels of the products of the adsorption of CFx on bare cubic TaN(100), distorted, changing the number of F"], "slab": "The slab was cut from the bulk crystal, with 3 atomic layers. The lowest is held at the bulk's places. The best arrangements from annealing with the learned potential PET-MAD-S were at most 0.01 eV lower in DFT. Here its cell has 48 Ta, 48 N, C and F in all, on 1.54 nm², which makes 0.65 of the added species per nm². Real cubic TaN has vacancies. This perfect, thin slab distorts, which lifts one top N in four and lowers the energy by about 0.17 eV for each top Ta. That pattern is this cell's, not a measured one, and an adsorbate can change it. The clean face is metastable, as a rearranged form of a slab of 64 atoms lies about 0.9 eV lower in r²SCAN+rVV10.", "definition": "A binding energy is the energy that takes one electron out of that atom's core shell, with the other electrons relaxed and the nuclei held, as in the main line of an X-ray photoelectron spectrum (XPS). It counts from the Fermi level. For a shift from a gas, the clean face's work function is added. A shift is this line less the other, so that a positive one is a higher binding energy. Its initial-state part is the change in the depth of the shell's Kohn–Sham level without a hole, and its final-state part is the rest, which is negative where the hole is better screened. Satellites, multiplets and vibrations are left out.", "method": "Plane-wave PAW DFT in VASP 6.6.1, in r²SCAN, RPBE and PBEsol, all on that one structure, with a cutoff of 450 eV, real-space projectors, Gaussian smearing of 0.15 eV, a Γ-centred 3×3 mesh, and the Coulomb kernel cut off across the vacuum. The PAW files are Ta_pv, N_GW, C and F. Each energy is the difference of two self-consistent total energies, with and without the hole (ΔSCF). The hole is spherical and has no spin, and the rest of the core is frozen. The runs have no spin. The electron goes to the Fermi level. Our own classical correction, for a charge and its mirror image with the calculated dipole, takes out the repulsion of the hole's periodic images. Charges are Bader's, from critic2, and count the hole's own. They're only a rough guide to a shift, since a hole makes its atom's basin swell, and the border between two atoms of one element moves easily. So a species' gain of Bader electrons overstates what the hole draws from the slab, most of all where its atom is bonded to the surface. A bond here is a distance within about 0.4 Å of the sum of two covalent radii.", "scale": "The calculation gives only differences, so each functional is made to match one measured line of each element, which no shift depends on: F 1s at 694.31 eV in HF gas (as given by Beach, 1985); C 1s at 290.84 eV in CH4 gas (as given by Wang and Chong, 2025); Ta 4f7/2 at 21.6 eV from the Fermi level in tantalum (as given by the X-Ray Data Booklet); N 1s at 405.52 eV in NH3 gas (as given by Jana and Herbert, 2023).", "known_errors": "Our lab check was on faces of metals, clean and with atoms or small molecules. r²SCAN missed 19 measured shifts of the substrate's own top atoms by 0.07 eV on average, or 20% of their mean size (RPBE by 0.06 eV and PBEsol by 0.06 eV), and by 0.1 at most, and had the right sign in 15 of the 15 of 0.2 eV or more. It missed 34 binding energies by 0.20 eV on average, or 0.05% (RPBE by 0.26 eV and PBEsol by 0.27 eV), and by 0.7 at most. In a change of those from one species or surface to another it missed by 0.29 eV, or 23% of the changes' mean size. That met our own marks. It had no case like this one, with such a species on this sort of substrate, so these values' errors may be larger. The scale of Ta is set in a metallic crystal, and carries over to other materials less well. On such scales r²SCAN's binding energies of gases were off from measurements by -0.1 to +0.1 eV for Sn, -1.2 to -0.3 eV for Ti, -1.1 to -0.3 eV for Cr, +0.3 to +0.4 eV for Fe and +0.2 to +0.9 eV for Co (at most 0.3%), and no other element was tested. A distance between such a line and another element's has that error too, and shifts between like compounds should be surer. On the molecules by which we chose the PAW files, r²SCAN's shifts differed on average from those of all-electron PySCF, whose whole core relaxes, by 0.03 eV for F (3%; 8 molecules; 0.01 eV in the final-state part alone), 0.05 eV for C (1%; 10 molecules; 0.03 eV in the final-state part alone), 0.19 eV for Ta (6%; 3 molecules; 0.07 eV in the final-state part alone) and 0.04 eV for N (1%; 8 molecules; 0.02 eV in the final-state part alone). In tests on Al, Cu or Ru, a line moved by 0.02 eV on average and 0.07 at most with the holes twice as far apart, at the same coverage (6 holes, in PBEsol); by 0.01 eV on average and 0.02 at most with a finer k-mesh (6 holes, in PBEsol); by 0.04 eV on average and 0.14 at most with a cutoff of 600 eV and exact projectors (6 holes, in r²SCAN). At the top of a tall species the holes' distance moved one by 0.11 eV. No thicker slab of a metal was tested. No shift of a surface species from a free molecule was checked against measurements, and such a one also has the error of the face's vacuum level. The lines are for this coverage, and include the field of the species in the other cells. In three PBEsol tests outside metals, a quarter of the coverage moved a line by 0.14 to 0.37 eV, or 14 to 27% of the species' change to the vacuum level. A line also depends on its structure: bonds 0.02 Å shorter moved one molecule's Hf 4f by 0.22 eV.", "substrate": {"about": "Its own lines are of a hole in a supercell of 128 atoms of the bulk crystal, at the slab's calculated lattice. The scales' crystals have lattices of their own, so even a pure metal's line can differ a little from the one that sets its scale.", "doubt": "Ta's levels in the clean slab's middle lie 0.8 eV higher than the bulk's, from the Fermi level in r²SCAN. So the slab is probably too thin, or too distorted, and its lines and shifts may be off by as much.", "binding_energy_eV": {"Ta 4f7/2": {"r²SCAN": 24.02, "RPBE": 23.92, "PBEsol": 23.89}, "N 1s": {"r²SCAN": 398.42, "RPBE": 398.45, "PBEsol": 398.64}}, "clean_face's_work_function_eV": {"r²SCAN": 3.28, "RPBE": 3.18, "PBEsol": 3.49}, "work_function_with_the_species_in_r²SCAN_eV": 3.73}, "lines": [{"line": "F 1s", "atom": "F1", "which_is": "F, bonded to Ta of the surface", "atoms_like_it_with_itself": 1, "bond_lengths_ang": {"surface Ta": [1.91]}, "height_over_the_clean_face's_outermost_heavy_atom_ang": 1.4, "binding_energy_eV": {"r²SCAN": 684.3, "RPBE": 684.26, "PBEsol": 684.26}, "shifts": [{"from": "free HF's F bonded to H", "eV": {"r²SCAN": -6.73, "RPBE": -6.87, "PBEsol": -6.56}, "initial-state_part_in_r²SCAN_eV": -1.77, "final-state_part_in_r²SCAN_eV": -4.96}], "in_r²SCAN": {"bader_charge_without_and_with_the_hole_e": [-0.7, 0.0], "species'_gain_of_bader_electrons_with_the_hole": 0.32, "correction_for_the_hole's_images_already_included_eV": -0.01}}, {"line": "C 1s", "atom": "C2", "which_is": "C, bonded to N and 5 Ta of the surface", "atoms_like_it_with_itself": 1, "bond_lengths_ang": {"surface N": [1.38], "surface Ta": [2.16, 2.16, 2.35, 2.36, 2.75]}, "height_over_the_clean_face's_outermost_heavy_atom_ang": 0.2, "binding_energy_eV": {"r²SCAN": 284.2, "RPBE": 284.21, "PBEsol": 284.4}, "shifts": [{"from": "free CH4's C bonded to 4 H", "eV": {"r²SCAN": -3.36, "RPBE": -3.45, "PBEsol": -2.96}, "initial-state_part_in_r²SCAN_eV": 1.48, "final-state_part_in_r²SCAN_eV": -4.84}], "in_r²SCAN": {"bader_charge_without_and_with_the_hole_e": [-0.6, -1.08], "species'_gain_of_bader_electrons_with_the_hole": 1.48, "correction_for_the_hole's_images_already_included_eV": 0.0}}, {"line": "Ta 4f7/2", "atom": "Ta3", "which_is": "surface Ta bonded to 5 N, and to C of the species", "atoms_like_it_with_itself": 1, "bond_lengths_ang": {"N": [2.18, 2.18, 2.22, 2.24, 2.34], "species C": [2.75]}, "height_over_the_clean_face's_outermost_heavy_atom_ang": -2.6, "binding_energy_eV": {"r²SCAN": 23.43, "RPBE": 23.3, "PBEsol": 23.26}, "shifts": [{"from": "the substrate's own line", "eV": {"r²SCAN": -0.6, "RPBE": -0.62, "PBEsol": -0.63}, "initial-state_part_in_r²SCAN_eV": -0.86, "final-state_part_in_r²SCAN_eV": 0.26}], "in_r²SCAN": {"bader_charge_without_and_with_the_hole_e": [1.46, 0.94], "correction_for_the_hole's_images_already_included_eV": 0.0}}, {"line": "Ta 4f7/2", "atom": "Ta4", "which_is": "surface Ta bonded to 5 N, and to C of the species", "atoms_like_it_with_itself": 2, "bond_lengths_ang": {"N": [2.05, 2.19, 2.24, 2.29, 2.3], "species C": [2.35]}, "height_over_the_clean_face's_outermost_heavy_atom_ang": -0.6, "binding_energy_eV": {"r²SCAN": 24.04, "RPBE": 23.84, "PBEsol": 23.79}, "shifts": [{"from": "the substrate's own line", "eV": {"r²SCAN": 0.02, "RPBE": -0.08, "PBEsol": -0.1}, "initial-state_part_in_r²SCAN_eV": -0.15, "final-state_part_in_r²SCAN_eV": 0.17}], "in_r²SCAN": {"bader_charge_without_and_with_the_hole_e": [1.88, 1.38], "correction_for_the_hole's_images_already_included_eV": 0.0}}, {"line": "N 1s", "atom": "N5", "which_is": "surface N bonded to 2 Ta, and to C of the species", "atoms_like_it_with_itself": 1, "bond_lengths_ang": {"Ta": [2.05, 2.05], "species C": [1.38]}, "height_over_the_clean_face's_outermost_heavy_atom_ang": 0.8, "binding_energy_eV": {"r²SCAN": 397.33, "RPBE": 397.32, "PBEsol": 397.48}, "shifts": [{"from": "the substrate's own line", "eV": {"r²SCAN": -1.09, "RPBE": -1.13, "PBEsol": -1.16}, "initial-state_part_in_r²SCAN_eV": -1.33, "final-state_part_in_r²SCAN_eV": 0.24}], "in_r²SCAN": {"bader_charge_without_and_with_the_hole_e": [-1.32, -1.24], "correction_for_the_hole's_images_already_included_eV": 0.0}}, {"line": "Ta 4f7/2", "atom": "Ta6", "which_is": "surface Ta bonded to 4 N, and to C of the species", "atoms_like_it_with_itself": 2, "bond_lengths_ang": {"N": [2.13, 2.22, 2.27, 2.28], "species C": [2.16]}, "height_over_the_clean_face's_outermost_heavy_atom_ang": -0.7, "binding_energy_eV": {"r²SCAN": 23.64, "RPBE": 23.49, "PBEsol": 23.45}, "shifts": [{"from": "the substrate's own line", "eV": {"r²SCAN": -0.38, "RPBE": -0.43, "PBEsol": -0.44}, "initial-state_part_in_r²SCAN_eV": -0.52, "final-state_part_in_r²SCAN_eV": 0.14}], "in_r²SCAN": {"bader_charge_without_and_with_the_hole_e": [1.75, 1.21], "correction_for_the_hole's_images_already_included_eV": 0.0}}, {"line": "Ta 4f7/2", "atom": "Ta7", "which_is": "surface Ta bonded to 5 N, and to F of the species", "atoms_like_it_with_itself": 1, "bond_lengths_ang": {"N": [2.17, 2.21, 2.25, 2.28, 2.28], "species F": [1.91]}, "height_over_the_clean_face's_outermost_heavy_atom_ang": -0.5, "binding_energy_eV": {"r²SCAN": 24.39, "RPBE": 24.2, "PBEsol": 24.15}, "shifts": [{"from": "the substrate's own line", "eV": {"r²SCAN": 0.37, "RPBE": 0.28, "PBEsol": 0.26}, "initial-state_part_in_r²SCAN_eV": 0.23, "final-state_part_in_r²SCAN_eV": 0.14}], "in_r²SCAN": {"bader_charge_without_and_with_the_hole_e": [2.2, 1.71], "correction_for_the_hole's_images_already_included_eV": 0.0}}], "agreement_of_the_functionals": {"shifts_whose_sign_they_agree_on": 6, "shifts_whose_sign_they_disagree_on": 0, "other_shifts_within_0.1_eV_of_zero_in_one_or_more": 1, "their_mean_span": "0.17 eV, or 10% of the shifts' mean size"}, "clean_face's_top_atoms'_binding_energies_in_r²SCAN_eV": ["N bonded to 5 Ta, 0.0 Å deep: 397.65", "Ta bonded to 5 N, 0.7 Å deep: 23.85", "N bonded to 5 Ta, 0.6 Å deep: 397.33"], "structure": {"about": "In Å, with z along the outward normal. The atoms with lines are numbered, and the rest of the species and the slab's nearest atoms follow.", "cell_ang": [[12.409, 0.0, 0.0], [0.0, 12.409, 0.0], [0.0, 0.0, 17.0]], "atoms": ["F1 0.00 0.00 0.00", "C2 4.33 1.53 -1.24", "Ta3 4.65 1.53 -3.97", "Ta4 6.02 0.06 -1.96", "N5 5.56 1.53 -0.61", "Ta6 3.04 3.03 -2.09", "Ta7 -0.19 -0.09 -1.90", "Ta 6.03 3.00 -1.96", "N 2.96 2.89 -4.21", "Ta 3.04 0.02 -2.09", "N -1.66 -1.64 -1.58", "N 2.97 0.15 -4.22", "N 4.59 -1.58 -1.74", "N -1.67 1.55 -1.84", "N 6.06 -0.17 -4.18", "N 1.39 1.55 -2.02", "N 6.10 3.21 -4.18", "N 1.46 -1.62 -1.97", "N 4.60 4.64 -1.74", "N -0.09 -0.21 -4.17", "N 1.45 4.66 -1.93", "N 7.64 -1.56 -1.94", "N 7.78 1.54 -2.05", "N 4.55 1.53 -6.31", "Ta 7.52 1.50 -4.20", "Ta 4.41 4.61 -4.09", "Ta -3.09 -0.11 -2.10", "Ta 1.67 4.65 -4.17", "Ta -1.75 -1.55 -4.03", "Ta -0.20 -3.12 -2.10", "Ta -1.48 1.54 -4.15"]}, "run_times": ["the ground state of a slab in VASP, in PBEsol and then RPBE and then r²SCAN (98 atoms): 1,931 s on 16 vCPUs (Intel Xeon).", "a core hole of a slab in VASP, in PBEsol and then RPBE and then r²SCAN, 7 runs (98 atoms): 1,345 to 2,603 s each on 16 vCPUs (AMD EPYC, Intel Xeon)."]}